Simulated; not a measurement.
{"film": "amorphous In–Ga–Zn oxide (In:Ga:Zn = 1:2:1)", "defect": "one added H", "method": "Plane-wave PAW DFT in VASP 6.6.1, with the potentials In_d, Ga_d_GW, Zn, O and H, at 450 eV, in a periodic amorphous cell of about 72 metal atoms, made self-consistent at the one k-point (¼, ¼, ¼). Each run begins with a rough one in PBEsol, which in a charged cell gives a BRMIX warning, as it starts from neutral atoms. Every run is a single point at a structure that r²SCAN relaxed in our DFT code, in a cell that a learned potential had quenched. A defect's structure is a minimum from a search about one site. It needn't be the lowest there, nor its charge the stable one. The cell has one defect for about 100 O, and a uniform background cancels any charge. Its O are matched to the perfect film's by the least movement, which also names any vacant site, and a distance from the defect is from the nearest of that site and its H. r²SCAN and LAK are meta-GGAs, and HSE06 is a screened hybrid. A quadrupole coupling, as NMR sees it, is C_Q = eQV_zz/h, where V_zz is the largest principal value in size of the electric field gradient at the nucleus, with the atoms at rest and no spin. η is that tensor's asymmetry, from 0 to 1, and near 1 the sign of C_Q means little. Q is 2.85783 for ²H, −25.58 for ¹⁷O, 772 for ¹¹⁵In, 107 for ⁷¹Ga and 122 for ⁶⁷Zn, in mb (Pyykkö, Mol. Phys. 116, 1328, 2018), the last good to 8%. The cores are frozen, so their polarisation is left out. The atoms described are any H, any hydroxyl's O, the nearest metal to any H on metal and, where electrons are trapped, the nearby metal or pair of metals whose spheres gain most s electrons in r²SCAN. Beside an H, those must also match the metals that hold the electrons in our DFT code. If that leaves no O or no metal, the most changed one is added, which is that within 4 Å whose 1s level the defect moves most, up or down. In, Ga and Zn count as bonded to O within 2.65, 2.35 and 2.5 Å, and to H within 2.45, 2.2 and 2.25, and H to O within 1.3.", "film's_making": "The film is modelled by 8 cubic, periodic and stoichiometric cells of 171 atoms, with no surface and no hydrogen of their own. A learned potential cooled each from a melt, at 10 K/ps from 1,900 to 700 K, at no pressure. r²SCAN relaxed the cells to zero pressure, though a cube keeps a shear stress of about 1 GPa, and aged them: it put a vacancy (neutral, and +2) or a proton at each O, or a hydride beside each metal atom, relaxed, undid that and relaxed again, and kept any form that was over 0.04 eV lower with no O–O or metal–metal bond. A wider search can still find lower ones. A sputtered or ALD film isn't made so, and its structure may differ.", "known_errors": "Against PySCF's r²SCAN with all electrons in 11 small molecules, the gradients at In, Ga and Zn were on average 10 to 12% too small with the usual potentials, and 2 to 4% with semicore ones, which free the next s and p shells. With either they were about 4% too small at O, and 3% too large at H. In four cells of amorphous InGaZnO₄, semicore potentials raised In's by 10%, Ga's by 9% and Zn's by 4%. No value here is corrected for that. In five defects' cells with the usual potentials, a cutoff of 600 eV or four k-points moved an element's in r²SCAN by under 1% on average. No larger cell was tried, and no second code has repeated a film.", "lab_check": "Against seven measured couplings of Zn, Ga and O in crystalline oxides and hydroxides, r²SCAN's median miss was 20%, which misses our bar of 15%, LAK's 20% and HSE06's 18%. r²SCAN's were 20 to 26% too small at three Ga, 43% at the one Zn, and up to 17% too large at three O. With semicore potentials, which we tried afterwards, its median miss was 18%. We found none at In or H, or in a film.", "series": "Quadrupole couplings: added H atoms in amorphous In–Ga–Zn oxide (In:Ga:Zn = 1:2:1)", "cell": {"name": "cell 4, site 84", "atoms_with_no_defect": "In18 Ga36 Zn18 O99", "side_Å": 12.97, "film's_density_g/cm³": 5.66}, "charge": "+1", "hydrogen_is": "a hydroxyl", "atoms_within_4_Å_of_the_defect_or_described_below,_by_their_numbers_in_this_cell,_xyz_in_Å": "H 171: 0.00 0.00 0.00; O 101: 0.72 -0.36 0.59; O 80: -1.39 0.52 -0.72; In 1: -0.41 -0.58 2.38; Ga 43: 2.53 -0.20 0.12; In 16: -0.27 1.60 -2.02; O 164: -2.01 0.65 1.98; O 116: 0.38 2.88 -0.43; O 111: 0.39 -0.35 -2.94; Ga 23: -2.64 1.40 0.40; Ga 34: -0.22 -2.00 -2.25; O 168: -1.92 -2.01 -1.53; O 84: 0.98 -2.97 -1.22; O 103: -1.43 -2.40 1.87; O 87: 2.83 -0.92 -1.60; O 106: 3.01 1.52 0.23; Ga 28: -2.87 -0.43 -1.87; O 85: 1.77 1.88 -2.66; Zn 64: -2.24 -2.96 0.20; O 112: 1.20 -1.72 3.22; Ga 49: 2.45 0.18 -3.06; O 169: 3.47 -1.56 0.99", "about_this_form": ["The film doesn't go back once this defect is undone, so its changes include a lasting rearrangement."], "nuclei": [{"nucleus": "²H of atom 171", "is": "a hydroxyl's H", "neighbours_(and_how_many_O_each_metal_has)": "nearest O at 1.001 and 1.65 Å; its O has Ga at 1.87 Å (4 O), In at 2.13 Å (5 O)", "C_Q_MHz": {"r²SCAN": 0.192, "LAK": 0.19, "HSE06": 0.192}, "η": {"r²SCAN": 0.16, "LAK": 0.16, "HSE06": 0.16}}, {"nucleus": "¹⁷O of atom 101", "is": "a hydroxyl's O", "neighbours_(and_how_many_O_each_metal_has)": "Ga at 1.87 Å (4 O), In at 2.13 Å (5 O); H at 1.001 Å", "from_the_defect_Å": 1.0, "in_the_perfect_film": "Ga at 1.86 Å (4 O), Ga at 1.91 Å (4 O), In at 2.14 Å (5 O)", "moved_from_there_Å": 0.35, "in_the_perfect_film_in_r²SCAN": {"C_Q_MHz": 6.53, "η": 0.08}, "C_Q_MHz": {"r²SCAN": 7.22, "LAK": 6.87, "HSE06": 7.41}, "η": {"r²SCAN": 0.49, "LAK": 0.57, "HSE06": 0.47}}, {"nucleus": "¹¹⁵In of atom 16", "is": "the most changed metal within 4 Å", "neighbours": "O at 2.03, 2.12, 2.14, 2.16, 2.26 and 2.59 Å; nearest metal Ga at 3.24 Å", "from_the_defect_Å": 2.59, "in_the_perfect_film": "O at 2.01, 2.11, 2.11, 2.15 and 2.23 Å; nearest metal Ga at 3.09 Å", "moved_from_there_Å": 0.11, "in_the_perfect_film_in_r²SCAN": {"C_Q_MHz": -267, "η": 0.73}, "C_Q_MHz": {"r²SCAN": -276, "LAK": -273, "HSE06": -290}, "η": {"r²SCAN": 0.55, "LAK": 0.55, "HSE06": 0.55}}], "other_atoms_within_4_Å": {"columns": "the atom (and its neighbours), its distance from the defect in Å, C_Q in MHz in the perfect film in r²SCAN, the same here in r²SCAN, LAK and HSE06, and η here in r²SCAN", "rows": ["O 80 (InGa2) 1.65 3.61 -2.73 -2.50 -2.91 0.53", "In 1 (5 O) 2.49 -233 -212 -212 -223 0.84", "Ga 43 (4 O) 2.54 -18.4 -20.1 -20.2 -21.0 0.67", "O 164 (In2Ga) 2.89 5.19 5.17 4.63 5.48 0.52", "O 116 (In2Ga) 2.94 4.52 4.58 4.19 4.79 0.66", "O 111 (In2Ga2) 2.99 -2.76 -2.24 -2.18 -2.25 0.69", "Ga 23 (5 O) 3.01 9.3 9.4 9.4 9.7 0.48", "Ga 34 (4 O) 3.02 -11.9 13.2 13.2 13.8 0.46", "O 168 (Ga2Zn) 3.17 5.41 6.27 5.89 6.45 0.42", "O 84 (Ga3) 3.35 6.20 5.38 5.04 5.54 0.45", "O 103 (InGaZn) 3.36 5.58 5.77 5.29 6.02 0.56", "O 87 (Ga3) 3.38 4.57 5.24 4.98 5.41 0.27", "O 106 (InGa2) 3.38 6.37 6.51 6.10 6.69 0.55", "Ga 28 (5 O) 3.45 -10.8 -16.8 -17.0 -17.5 0.44", "O 85 (In3Ga) 3.71 -2.14 -2.05 -1.99 -2.12 0.85", "Zn 64 (4 O) 3.72 10.4 11.8 12.0 12.0 0.49", "O 112 (InGa2) 3.84 4.83 4.71 4.47 4.89 0.63", "Ga 49 (5 O) 3.93 10.6 10.0 10.0 10.2 0.53", "O 169 (Ga3) 3.93 6.11 6.05 5.62 6.29 0.18"]}, "run_times": ["r²SCAN ground state, with core levels and field gradients, in VASP, 2 runs (171 to 172 atoms): 949 to 1,137 s each on 16 vCPUs (AMD EPYC).", "LAK ground state, with core levels and field gradients, in VASP (172 atoms): 1,137 s on 16 vCPUs (AMD EPYC).", "HSE06 ground state, with core levels and field gradients, in VASP (172 atoms): 4,243 s on 16 vCPUs (AMD EPYC)."]}